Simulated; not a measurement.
{"formula": "Pt6AuIn", "space_group": "P4/mmm", "property": "Mössbauer parameters", "of": {"nucleus": "197Au"}, "method": {"name": "r²SCAN", "program": "dft", "known_error": "In our tests on ten salts, and no alloy, its splittings missed the measured ones by 0.4 mm/s on average, and by as much where they were small."}, "notes": ["The parameters are for atoms at rest. They are calculated with harder PAW data than usual. Velocities are for the γ ray of 77.3 keV. The splitting has the sign of eQVzz, for the ground level's tabulated quadrupole moment Q of +547 mb (Stone, IAEA, INDC(NDS)-0833, 2021).", "Spin–orbit coupling is left out, which can move the gradients at and beside Pt, Au and In. In our tests it moved some heavy elements' by next to nothing, and Bi's in Bi₂Se₃ by over half."], "values": {"sites": {"Au": {"isomer_shift_mm_per_s": null}}}, "structure": {"cell": {"a": 3.99, "c": 8.032}, "sites": [["Pt", "1a", 0, 0, 0], ["Pt", "1b", 0, 0, 0.5], ["Pt", "4i", 0, 0.5, 0.2507], ["Au", "1c", 0.5, 0.5, 0], ["In", "1d", 0.5, 0.5, 0.5]], "relaxed_in": "r²SCAN", "starting_structure": "a calculated one from the Alexandria database"}, "ground_state": {"method": "r²SCAN", "program": "dft", "energy_above_hull_meV_per_atom": 36, "magnetic_order": "none"}, "notes_on_the_results": {"notes": ["At Au the isomer shift comes out as −0.29 mm/s.", "At Au the calculation gives a quadrupole splitting of +0.02 mm/s, from Vzz = +0.23 along c and η = 0 (a coarser mesh of k-points changes it by 0.04 mm/s), with Vzz in 10²¹ V/m². The mesh changes the quadrupole splitting by more than its size, so it isn't given as a value.", "By Löwdin's projections, Au's d orbitals hold 9.65 electrons, and dxy + dx²−y² − (dxz + dyz)/2 − dz² is −0.02, with z along the axis of Vzz. These counts move charge from anions to cations, so they compare only between sites with like neighbours, and to about 0.03 electron. A positive imbalance makes Vzz more positive, but uneven p orbitals, which aren't counted, often outweigh it.", "The isomer shift is against a source in Pt, from the density at the nucleus by a straight line that is fitted to the measured shifts of 12 sites. It misses those by nearly a fifth of their range, so the shift isn't given as a value."]}, "run_times": {"this_property": ["r²SCAN single point with electric field gradients (8 atoms, 3,150 k-points, 800 eV cutoff): 44 s on 16 vCPUs (Intel Xeon).", "r²SCAN single point with electric field gradients (8 atoms, 1,440 k-points, 800 eV cutoff): 99 s on 4 vCPUs (Intel Xeon).", "r²SCAN single point (8 atoms, 648 k-points): 32 s on 4 vCPUs (Intel Xeon).", "Together these used 20 vCPU-minutes."]}}